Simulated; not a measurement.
{"formula": "AgZn", "space_group": "Cmcm", "property": "orbital make-up of the electronic states", "method": {"name": "r²SCAN, with Löwdin's projections of the states", "program": "our DFT code", "known_error": "In our tests on 61 crystals, our DFT code and VASP agreed within 0.05 eV on a centre and 1 point on a share nine times in ten, but another choice of orbitals often changes a share by 10 to 60% of itself, and typically moves a centre by 0.1 eV, or by 0.3 for an early metal's d and 0.7 for a metal's p."}, "notes": ["Our DFT code projects the states on free atoms' orbitals, made orthogonal by Löwdin's method, and our own script averages over energy, so counts and shares are approximate.", "A shell's centre is the mean energy of the middle 80% of its filled states, over all its element's atoms, and its marks are the means around their 10% and 90% points. Its count includes its share of the bonds, so a formally empty shell has one too.", "In our tests against measurement (in arXiv:1505.05245 and arXiv:2007.11150), r²SCAN put the d states of Zn and Cd 1.6 to 3.2 eV too high.", "Energies are from the Fermi level, and states are counted down to −12 eV, or −17 for Zn 3d. A shell may have gaps between its marks, so its centre is a mean and needn't be a level. Weight in a distant band can pull a mark far out, and the centre too.", "Densities of states are of both spins, and are converged to about 5%, except beside narrow peaks and in dips. Those at the Fermi level are averaged over about 0.1 eV, so beside a steep edge they take in its tail."], "caution": "Some of these results are doubtful; see the notes after them.", "structure": {"cell": {"a": 2.836, "b": 10.332, "c": 4.264}, "sites": [["Ag", "4c", 0, 0.1703, 0.25], ["Zn", "4c", 0, 0.4306, 0.25]], "relaxed_in": "r²SCAN", "starting_structure": "a calculated one from the Alexandria database"}, "values": {"filled_shells": {"Ag 4d": {"electrons_per_atom": 9.9, "centre_eV": -5.21, "lower_mark_eV": -6.6, "upper_mark_eV": -4.1}, "Zn 3d": {"electrons_per_atom": 10.0, "centre_eV": -7.81, "lower_mark_eV": -8.3, "upper_mark_eV": -7.0}}, "states_at_the_fermi_level_per_eV_per_atom": 0.24, "mean_states_per_eV_per_atom_in_ranges_from_the_fermi_level": {"−1.5 to 0 eV": 0.28, "−0.3 to 0 eV": 0.25, "0 to 0.3 eV": 0.24, "0 to 1.5 eV": 0.21}, "shares_at_the_fermi_level_percent": {"Ag 4d": 8, "Zn 3d": 1, "the rest": 91}, "states_at_the_fermi_level_per_eV_per_atom_of_its_element": {"Ag 4d": 0.038, "Zn 3d": 0.004}}, "ground_state": {"method": "r²SCAN", "program": "our DFT code", "energy_above_hull_meV_per_atom": 13, "magnetic_order": "none"}, "notes_on_the_results": {"notes": ["Within 1.5 eV of the Fermi level the density of states, per eV and atom and averaged over about 0.1 eV, is highest (0.31) at −1.35 eV. Within 1.5 eV of the Fermi level it is lowest (0.18) at the upper end of that range.", "The rest of the states lies in shells that aren't named, such as most elements' outer s, or in no orbital, as between the atoms. At the Fermi level it is so large that the named shells are a poor description. Most metals' empty p shells aren't projected on, so their neighbours' counts and shares take in part of that weight.", "The remaining notes are on the crystal's structure and ground state.", "The crystal's relaxation began in space group P2_1/m with 4 atoms in the primitive cell, and ended within 0.03 Å of the higher symmetry of space group Cmcm."]}, "run_times": {"this_property": ["Our DFT code, r²SCAN single point with density of states (4 atoms, 728 k-points, 4,992-point k-mesh for the density of states): 14 s on 16 vCPUs (AMD EPYC)."]}}